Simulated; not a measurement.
{"formula": "Pt5Ga3", "space_group": "Cmmm", "property": "orbital make-up of the electronic states", "method": {"name": "r²SCAN, with Löwdin's projections of the states", "program": "our DFT code", "known_error": "In our tests on 61 crystals, our DFT code and VASP agreed within 0.05 eV on a centre and 1 point on a share nine times in ten, but another choice of orbitals often changes a share by 10 to 60% of itself, and typically moves a centre by 0.1 eV, or by 0.3 for an early metal's d and 0.7 for a metal's p."}, "notes": ["Our DFT code projects the states on free atoms' orbitals, made orthogonal by Löwdin's method, and our own script averages over energy, so counts and shares are approximate.", "A shell's centre is the mean energy of the middle 80% of its filled states, over all its element's atoms, and its marks are the means around their 10% and 90% points. Its count includes its share of the bonds, so a formally empty shell has one too.", "Energies are from the Fermi level, and states are counted down to −12 eV, or −17 for Ga 4s and Ga 4p. A shell may have gaps between its marks, so its centre is a mean and needn't be a level. Weight in a distant band can pull a mark far out, and the centre too.", "Densities of states are of both spins, and are converged to about 5%, except beside narrow peaks and in dips. Those at the Fermi level are averaged over about 0.1 eV, so beside a steep edge they take in its tail.", "The rest of the states lies in shells that aren't named, such as most elements' outer s, or in no orbital, as between the atoms. Most metals' empty p shells aren't projected on, so their neighbours' counts and shares take in part of that weight.", "These states are calculated without spin–orbit coupling, which would split Pt 5d."], "structure": {"cell": {"a": 7.491, "b": 8.029, "c": 3.956}, "sites": [["Pt", "2a", 0, 0, 0], ["Pt", "4e", 0.25, 0.25, 0], ["Pt", "4h", 0.2932, 0, 0.5], ["Ga", "2b", 0.5, 0, 0], ["Ga", "4j", 0, 0.2137, 0.5]], "relaxed_in": "r²SCAN", "starting_structure": "a measured one from the Crystallography Open Database"}, "values": {"filled_shells": {"Pt 5d": {"electrons_per_atom": 9.0, "centre_eV": -3.91, "lower_mark_eV": -6.4, "upper_mark_eV": -1.7}, "Ga 4s": {"electrons_per_atom": 1.1, "centre_eV": -7.93, "lower_mark_eV": -10.7, "upper_mark_eV": -2.2}, "Ga 4p": {"electrons_per_atom": 2.2, "centre_eV": -5.27, "lower_mark_eV": -9.1, "upper_mark_eV": -1.6}}, "states_at_the_fermi_level_per_eV_per_atom": 0.31, "mean_states_per_eV_per_atom_in_ranges_from_the_fermi_level": {"−1.5 to 0 eV": 0.32, "−0.3 to 0 eV": 0.28, "0 to 0.3 eV": 0.33, "0 to 1.5 eV": 0.37}, "shares_at_the_fermi_level_percent": {"Pt 5d": 58, "Ga 4p": 27, "Ga 4s": 5, "the rest": 10}, "states_at_the_fermi_level_per_eV_per_atom_of_its_element": {"Pt 5d": 0.29, "Ga 4s": 0.04, "Ga 4p": 0.23}}, "ground_state": {"method": "r²SCAN", "program": "our DFT code", "energy_above_hull_meV_per_atom": 23, "magnetic_order": "none"}, "notes_on_the_results": {"notes": ["Within 1.5 eV of the Fermi level the density of states, per eV and atom and averaged over about 0.1 eV, is highest (0.63) at the lower end of that range. Within 1.5 eV of the Fermi level it is lowest (0.13) at −0.50 eV.", "The remaining notes are on the crystal's structure and ground state.", "An estimate puts this formula's other structure higher. It rests on a stored DFT result in VASP's r²SCAN, shifted by a fit to the scale of our DFT code's r²SCAN. Only the shift depends on a structure that a learned potential relaxed."]}, "run_times": {"this_property": ["Our DFT code, r²SCAN single point with density of states (8 atoms, 441 k-points, 2,448-point k-mesh for the density of states): 15 s on 16 vCPUs (AMD EPYC)."]}}